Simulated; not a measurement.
{"guest": "Zn", "face": "NiSi₂(111)", "about": "Zn in place of Ni, from the face inwards. That bears on whether it gathers at the face of a growing film of NiSi2, or is buried in it. The face was cut from the crystal with a = 5.44 Å, with Si outermost.", "method": "Plane-wave PAW DFT in VASP 6.6.1, with its usual datasets at 450 eV. rev-vdW-DF2 made the structures, from the proposals of the learned potential PET-MAD. RPBE, BEEF-vdW and r²SCAN+rVV10 are single points on those, with all lengths scaled to each one's own lattice. The face is an ideal one, in a small cell with no other defect, and energies are electronic unless they say otherwise. The slab is Ni16Si32, 10.9 Å thick with its lowest 16 atoms held, in a cell of 0.51 nm² by 24.5 Å. Its k-mesh is 3×3 for structures and 5×5 for energies, which are extrapolated from a Gaussian smearing of 0.2 eV, and have a dipole correction. The slab's runs have no spin, and each state was tested for a magnet from one start in rev-vdW-DF2. Against rev-vdW-DF2's, lengths are +0.8% in RPBE, +0.3% in BEEF-vdW, -1.0% in r²SCAN+rVV10. The guest is counted from solid Zn, and the atom that it replaces from ferromagnetic solid Ni, which needn't be in equilibrium with this compound.", "search": "One Ni atom was replaced in each of 2 of its planes. At each site, PET-MAD relaxed 32 starts up to 1.5 Å off the site, and DFT the lowest one or two that stayed within 2.4 Å of it and left the other atoms on theirs. Any structure in which whole planes of the film had slid was set aside, even if lower, since these values are for the unfaulted film. The guest may be lower between the atoms, on top of the face, or where a neighbour has filled the site, none of which is sought here, and nor is any barrier.", "known_errors": ["Our check against measurements, mostly quoted ones, had only lone atoms in pure metals, with no halogen and only two on a lattice site. It added the interstitials' zero-point energies. For the deepest H's energy against the enthalpy of solution in the bulk, in 14 cases (H), rev-vdW-DF2 was off by a mean 0.11 eV (24% of their mean size), and by 21% in the changes between them, which met our mark. The first figure is 42% in RPBE, 52% in BEEF-vdW and 23% in r²SCAN+rVV10. For the face's state against the deepest, beside the enthalpy of segregation, in 15 cases (C, S, Si and H), rev-vdW-DF2 was off by a mean 0.29 eV (23% of their mean size), and by 56% in the changes between them, which missed our mark. The first figure is 25% in RPBE, 25% in BEEF-vdW and 30% in r²SCAN+rVV10. Those on a lattice site were off by 0.70 eV (50%) and 0.75 eV (79%), against measurements that we had marked beforehand as weak.", "In random samples, the differences between a case's states and tops moved by a mean 0.01 eV (1% of their mean size) and at most 0.10 eV, in 174 cases, with two more k-points each way in rev-vdW-DF2. Lone atoms' formation energies then moved by a mean 0.01 eV (1% of their mean size) and at most 0.14 eV, in 171 cases. The Bader charges' grid wasn't tested.", "Our DFT code, a second code with its own datasets, differed on the energies between states and tops by a mean 0.02 eV (1% of their mean size) and at most 0.14 eV, in 122 cases, and in r²SCAN+rVV10 by a mean 0.02 eV (1% of their mean size) and at most 0.15 eV, in 122 cases. It didn't repeat the formation energies.", "On lattice sites, a larger slab moved those differences in rev-vdW-DF2 by a mean 0.11 eV (13% of their mean size) and at most 0.53 eV, in 18 cases, and the formation energies by a mean 0.09 eV (5% of their mean size) and at most 0.59 eV, in 20 cases.", "Between the atoms, a larger slab moved those differences in rev-vdW-DF2 by a mean 0.08 eV (4% of their mean size) and at most 0.37 eV, in 9 cases, and the formation energies by a mean 0.05 eV (4% of their mean size) and at most 0.20 eV, in 9 cases.", "With three times the starts, on the same potential, 1 of 119 states and 1 of 15 tops were new or over 0.05 eV lower."], "sites": [{"site_under_the_outermost_atoms_Å": 0.7, "the_guest_lies": "beside or over the vacancy, rather than in it", "formation_energy_eV": {"rev-vdW-DF2": 1.88, "RPBE": 1.88, "BEEF-vdW": 1.81, "r²SCAN+rVV10": 2.15, "range": "0.34 eV, 18% of their mean size", "signs": "agree"}, "energy_over_that_at_3.8_Å_eV": {"rev-vdW-DF2": -1.07, "RPBE": -1.04, "BEEF-vdW": -1.16, "r²SCAN+rVV10": -1.22, "range": "0.18 eV, 16% of their mean size", "signs": "agree"}, "in_rev-vdW-DF2": {"move_off_the_site_Å": 1.67, "height_over_the_clean_face's_outermost_atoms_Å": 0.95, "nearest_neighbours_Å": {"Si": [2.44, 2.44, 2.44]}, "bader_charge_e": 0.2, "largest_move_of_a_film_atom_Å": 0.13, "it_and_its_neighbours_Å": "Zn 0.00 0.00 0.95; Si 1.92 -1.19 0.04; Si 0.07 2.26 0.04; Si -2.00 -1.07 0.04"}}, {"site_under_the_outermost_atoms_Å": 3.8, "the_guest_lies": "in the site", "formation_energy_eV": {"rev-vdW-DF2": 2.94, "RPBE": 2.93, "BEEF-vdW": 2.98, "r²SCAN+rVV10": 3.38, "range": "0.45 eV, 15% of their mean size", "signs": "agree"}, "in_rev-vdW-DF2": {"move_off_the_site_Å": 0.09, "height_over_the_clean_face's_outermost_atoms_Å": -3.72, "nearest_neighbours_Å": {"Si": [2.46, 2.46, 2.46, 2.47, 2.47, 2.47, 2.49, 2.5]}, "bader_charge_e": -0.24, "largest_move_of_a_film_atom_Å": 0.21, "it_and_its_neighbours_Å": "Zn 0.00 0.00 -3.72; Si 2.01 -1.16 -2.91; Si -2.01 -1.16 -2.91; Si 0.00 2.32 -2.91; Si 0.00 -2.31 -4.61; Si -2.00 1.15 -4.61; Si 2.00 1.15 -4.61; Si 0.00 0.00 -6.21; Si 0.00 0.00 -1.23"}}], "run_times": ["rev-vdW-DF2 single points on a crystal at several volumes in VASP, 3 runs (1 to 3 atoms): 356 to 471 s each on 16 vCPUs (AMD EPYC).", "RPBE single points on a crystal at several volumes in VASP, 3 runs (1 to 3 atoms): 41 to 51 s each on 16 vCPUs (AMD EPYC).", "BEEF-vdW single points on a crystal at several volumes in VASP, 3 runs (1 to 3 atoms): 263 to 430 s each on 16 vCPUs (AMD EPYC, Intel Xeon).", "r²SCAN+rVV10 single points on a crystal at several volumes in VASP, 3 runs (1 to 3 atoms): 106 to 172 s each on 16 vCPUs (AMD EPYC).", "a search with the learned potential PET-MAD, 3 runs (48 atoms): 31 to 91 s each on 16 vCPUs (AMD EPYC).", "rev-vdW-DF2 relaxation of a slab in VASP, with the learned potential PET-MAD choosing the steps, 4 runs (48 atoms): 324 to 458 s each on 16 vCPUs (AMD EPYC).", "rev-vdW-DF2 single point on a slab in VASP, with Bader's charges by critic2, 3 runs (48 atoms): 316 to 487 s each on 16 vCPUs (AMD EPYC).", "RPBE, BEEF-vdW and r²SCAN+rVV10 single points on a slab in VASP, 3 runs (48 atoms): 2,026 to 3,163 s each on 16 vCPUs (AMD EPYC).", "rev-vdW-DF2 test for spin in VASP, 3 runs (48 atoms): 600 to 1,185 s each on 16 vCPUs (AMD EPYC, Intel Xeon)."]}